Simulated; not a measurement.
{"formula": "CeP2", "space_group": "Cc", "property": "relaxed structure and formation energy", "method": {"name": "r²SCAN", "program": "dft", "known_error": "On compounds other than oxides and halides in our tests, it missed measured formation enthalpies by 0.06 eV per atom and volumes by 1.6% on average. Its competing phases and elements may have used any of our builds. Put on one zero, their energies agreed within 0.13 meV per atom in nine of ten, but about one magnetic run in fifty ended in another state."}, "notes": ["A learned potential took the relaxation's first steps, and DFT finished it. No distortion of lower symmetry was looked for, except any that an order of spins or orbitals brings, so the crystal may be unstable against one.", "The hull is built from a list of measured and predicted phases of these elements, in the same method. Most of those were relaxed by a learned potential and then loosely by DFT, which in a few left the potential's cell as it was.", "A label such as Ce1 counts that element's sites, in the structure's order.", "The formation energy is relative to fcc Ce and black P (measured enthalpies usually start from red P or else from white P, which lies higher).", "r²SCAN leaves the 4f electron of trivalent Ce at the Fermi level, which can make an insulator a metal. A partly filled 4f shell has several states in r²SCAN, and a calculation can end in one that is up to 0.1 eV per atom above the lowest.", "In our tests on intermetallic compounds and pnictides of trivalent Ce, HSE06 closed so narrow a gap in about half, and widened it in most others. So the gap in r²SCAN can be too wide as well as too narrow, and the crystal may be a metal.", "r²SCAN can choose the wrong magnetic order, or give one to a crystal that really has none.", "The moment on Ce is the spin alone, without the orbital moment, which opposes the spin and is usually larger."], "caution": "Some of these results are doubtful; see the notes after them.", "values": {"formation_energy_eV_per_atom": -1.211, "energy_above_hull_meV_per_atom": 0, "cohesive_energy_eV_per_atom": 4.79, "band_gap_eV": 0.09, "gap_is_direct": false, "least_direct_gap_eV": 0.21, "density_g_per_cm3": 5.03, "volume_Å3_per_atom": 22.22, "magnetic_order": "ferromagnetic", "kind_of_order_is_decided_in_this_method": false, "net_moment_μB_per_formula_unit": 1.0, "dimensions_of_bonding": 3, "is_polar": true, "nearest_neighbours_Å": {"P–P": 2.19, "Ce–P": 2.91}, "neighbours": {"Ce1": "9 P at 2.93 to 3.14 Å and 3 Ce (1 at 3.82, 1 at 3.88 and 1 at 3.94 Å)", "Ce2": "10 P at 2.94 to 3.49 Å and 1 Ce at 3.82 Å [1 more P at 4.03 Å]", "Ce3": "9 P at 2.91 to 3.19 Å", "Ce4": "10 P at 2.93 to 3.54 Å and 1 Ce at 3.88 Å [1 more P at 4.19 Å]", "P1, P5, P7 and P8": "1 P at 2.19 to 2.22 Å and 5 Ce at 2.93 to 3.14 Å", "P2, P3, P4 and P6": "2 P at 2.19 to 2.29 Å (103 to 113° apart) and 4 Ce at 2.91 to 3.29 Å"}, "lowest_mixture_of_other_formulas": [{"formula": "CeP", "space_group": "Fm-3m", "share_of_atoms": 0.5, "formation_energy_eV_per_atom": -1.767, "structure_is_from": "the Materials Project"}, {"formula": "CeP5", "space_group": "P2_1/m", "share_of_atoms": 0.5, "formation_energy_eV_per_atom": -0.652, "structure_is_from": "the Materials Project"}], "energy_above_that_mixture_meV_per_atom": -2}, "structure": {"cell": {"a": 12.41, "b": 13.841, "c": 8.743, "beta": 134.76}, "sites": [["Ce", "4a", 0, 0.0417, 0], ["Ce", "4a", 0.0724, 0.2731, 0.2998], ["Ce", "4a", 0.2776, 0.3084, 0.9049], ["Ce", "4a", 0.395, 0.0388, 0.1986], ["P", "4a", 0.0985, 0.1216, 0.7922], ["P", "4a", 0.1897, 0.3715, 0.1393], ["P", "4a", 0.2095, 0.4667, 0.3726], ["P", "4a", 0.2162, 0.1277, 0.6858], ["P", "4a", 0.2906, 0.1301, 0.3876], ["P", "4a", 0.3624, 0.255, 0.3196], ["P", "4a", 0.3639, 0.3841, 0.6738], ["P", "4a", 0.4633, 0.1323, 0.9738]], "relaxed_in": "r²SCAN", "before_relaxation": {"source": "a calculated one from the Materials Project", "space_group": "Cc", "cell": {"a": 12.104, "b": 13.58, "c": 8.534, "beta": 134.62}, "sites": [["Ce", "4a", 0, 0.042, 0], ["Ce", "4a", 0.0773, 0.2761, 0.2934], ["Ce", "4a", 0.2838, 0.3084, 0.9028], ["Ce", "4a", 0.3971, 0.0421, 0.195], ["P", "4a", 0.0974, 0.1252, 0.793], ["P", "4a", 0.1894, 0.3743, 0.1222], ["P", "4a", 0.206, 0.4705, 0.363], ["P", "4a", 0.2137, 0.1276, 0.676], ["P", "4a", 0.2904, 0.1279, 0.3885], ["P", "4a", 0.3675, 0.2541, 0.3141], ["P", "4a", 0.3695, 0.3838, 0.6767], ["P", "4a", 0.4705, 0.1307, 0.9705]]}}, "notes_on_the_results": {"notes": ["Through its 9 to 10 P, each Ce shares faces with 5 to 8 Ce, edges with 3 to 6 Ce, and corners with 6 to 7 Ce.", "Another structure of this formula, one from the Materials Project in space group P2_1/c, lies 3 meV per atom above the crystal, which counts as a tie, and its volume is about 2% smaller.", "The relaxed crystal is itself among the listed phases, one from the Materials Project, and the Materials Project or the COD lists a sample in its space group.", "The magnetic order is undecided, since the lowest states are too close to rank with confidence.", "The band gap runs from the top of the valence bands at the zone-boundary point k = (0.5, 0.5, −0.5) in the majority spin to the bottom of the conduction bands at the zone-boundary point k = (0, 1, 0) in the other. The least direct gap within one spin lies at the zone-boundary point k = (0, 1, 0). Here k is in the reciprocal axes of the conventional cell."]}, "run_times": {"relaxation_and_ground_state": ["The learned potential PET-MAD, first guess at the structure, which DFT may not use (24 atoms): 14 s on 4 vCPUs (AMD EPYC).", "r²SCAN single point, 10 runs (spin-polarised): from 5.1 min (24 atoms, 3×3×3 k-mesh) to 31 min (24 atoms, 180 k-points) on 16 vCPUs (AMD EPYC), summing to 2.2 h.", "r²SCAN single point, 11 runs (48 atoms, spin-polarised): from 10 min (48 k-points, light settings) to 53 min (90 k-points) on 32 vCPUs, summing to 6.2 h.", "r²SCAN relaxation, with its SCF unconverged (24 atoms, 72 k-points, spin-polarised): 7.7 min on 16 vCPUs (AMD EPYC).", "r²SCAN relaxation (24 atoms, 72 k-points, spin-polarised, 8 steps): 24 min on 32 vCPUs (AMD EPYC).", "r²SCAN single point, 49 runs (24 atoms): from 22 s (96 k-points, light settings) to 4.3 min (180 k-points, spin-polarised) on 16 vCPUs (AMD EPYC), summing to 85 min.", "r²SCAN single point, with its SCF unconverged, 9 runs (spin-polarised): from 9.0 min (24 atoms, 96 k-points, light settings) to 24 min (48 atoms, 90 k-points) on 16 vCPUs (AMD EPYC), summing to 3.1 h.", "r²SCAN single point with band energies, 2 runs (24 atoms, 180 k-points, spin-polarised): 30 min (bands at 163 k-points) and 31 min (bands at 46 k-points) on 16 vCPUs (AMD EPYC).", "Together these used 339 vCPU-hours."]}}